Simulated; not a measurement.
{"material": "amorphous Ho₀.₆Sc₀.₄O₁.₅ on 4H-SiC", "family": "amorphous insulators on GaN and silicon carbide", "design": {"channel": "4H-SiC", "host": "Ho", "guest": "Sc", "share": 0.4, "nitrogen": 0}, "what": "one periodic stack of partly crystallised Ho₀.₆Sc₀.₄O₁.₅ and 4H-SiC(0001), with two interfaces", "formula": "Ho23Sc15C120H24O69Si120", "method": "Quenched from the melt with the learned potential PET-MAD, and partly relaxed in r²SCAN (our DFT code) with the channel's inner planes held. The barriers use this stack's line-up, HSE06 edges for the channel, and dielectric-dependent PBE0 edges for the vibrating glass. The channel is two mirrored halves, whose backs are capped with hydrogen and face each other across a gap.", "check_against_measurements": {"summary": "Barriers for holes were compared with 18 photoemission values from three groups, mostly of simple oxides on GaN. A change of insulator within one group's values was 0.63 eV off, against 1.03 eV for predicting no change, but among the metal oxides alone it was hardly better than predicting no change. Barriers for electrons failed the same check (1.6 eV off, no better than no change), and oxynitrides, the interface's own dipole and the other properties are unchecked.", "properties": {"barrier for holes": {"bar": "missed, with an error in a change of 0.63 eV, where 0.5 was allowed and predicting no change gives 1.03", "least_change_taken_as_resolved": "0.65 eV"}}, "failed": {"barrier for electrons": "an error in a change of 1.63 eV, against a bar of 0.50 and 1.60 for predicting no change"}}, "known_limit": "Against 12 measured cases on GaN and SiC, ten of this method's conduction edges were within about 0.8 eV, as often high as low. MgO's was about 3 eV too low, and that of an oxide of Al and Ti 1.5 eV too high. So a change in the barrier for electrons between insulators was no better than predicting none. Where our DFT code holds a lanthanide's 4f shell in the core, it uses pslibrary's PAW files with an added f projector. That projector was set by agreement with VASP, so a repeat in VASP isn't wholly independent.", "caveats": ["The learned potential treated Ho as Y. DFT has Ho with its 4f shell in the core, so the edges leave out any 4f levels.", "By our own rule, a cell is partly crystallised if its cations' strongest Bragg peak is over half a perfect crystal's. Glassy ones have 0.15 to 0.4 of it, and some lie between.", "The hybrid's gaps of these glasses can miss those of real films by about 2 eV either way. Silica's is 9.9 eV against a measured 8.9 (Afanas'ev and Stesmans, 2000), and MgO's barriers on GaN are 2.3 eV for holes and 0.1 for electrons, against a measured 1.2 and 2.8 (Supardan and colleagues, 2019)."], "quench_ps": 13.8, "partly_crystallised": true, "strongest_bragg_peak_of_the_cations": 0.56, "barriers_ev": {"electrons": 0.118, "holes": 2.584}, "r2scan_gap_at_one_k_point_ev": 2.46, "largest_force_left_ev_angstrom": 0.06, "structure_from_learned_potential": {"lattice_angstrom": [[9.228, 5.328, 0.0], [-9.228, 5.328, 0.0], [0.0, 0.0, 44.394]], "sites_fractional": [["Si", 0.9968, 0.499, 0.6168], ["Si", 0.1709, 0.8371, 0.6178], ["Si", 0.0056, 0.0015, 0.6182], ["Si", 0.1692, 0.337, 0.6191], ["Si", 0.3401, 0.6701, 0.6168], ["Si", 0.3382, 0.1747, 0.6178], ["Si", 0.5076, 0.5058, 0.6165], ["Si", 0.6713, 0.8363, 0.6177], ["Si", 0.5026, 0.0025, 0.6179], ["Si", 0.6699, 0.3363, 0.6176], ["Si", 0.8354, 0.6686, 0.6177], ["Si", 0.8349, 0.168, 0.6183], ["C", 0.1688, 0.6675, 0.6041], ["C", 0.3364, 0.0043, 0.604], ["C", 0.1696, 0.1708, 0.6037], ["C", 0.3365, 0.5017, 0.6035], ["C", 0.5046, 0.8374, 0.6032], ["C", 0.5046, 0.3373, 0.603], ["C", 0.6719, 0.6719, 0.6026], ["C", 0.8374, 0.0025, 0.6039], ["C", 0.6686, 0.1684, 0.6036], ["C", 0.834, 0.5023, 0.6027], ["C", 0.0033, 0.834, 0.6037], ["C", 0.0016, 0.3345, 0.604], ["Si", 0.1668, 0.6668, 0.5609], ["Si", 0.3338, 0.0008, 0.561], ["Si", 0.167, 0.1676, 0.5611], ["Si", 0.3334, 0.4998, 0.5609], ["Si", 0.501, 0.8342, 0.5607], ["Si", 0.5007, 0.3338, 0.5606], ["Si", 0.6677, 0.6677, 0.5605], ["Si", 0.834, 0.0005, 0.5611], ["Si", 0.6668, 0.1668, 0.5609], ["Si", 0.8331, 0.5003, 0.5605], ["Si", 0.0005, 0.8334, 0.5609], ["Si", 0.0003, 0.3331, 0.561], ["C", 0.1667, 0.5, 0.5465], ["C", 0.3333, 0.8333, 0.5465], ["C", 0.1667, 1.0, 0.5465], ["C", 0.3333, 0.3333, 0.5465], ["C", 0.5, 0.6667, 0.5465], ["C", 0.5, 0.1667, 0.5465], ["C", 0.6667, 0.5, 0.5465], ["C", 0.8333, 0.8333, 0.5465], ["C", 0.6667, 1.0, 0.5465], ["C", 0.8333, 0.3333, 0.5465], ["C", 0.0, 0.6667, 0.5465], ["C", 0.0, 0.1667, 0.5465], ["Si", 0.1667, 0.5, 0.5039], ["Si", 0.3333, 0.8333, 0.5039], ["Si", 0.1667, 1.0, 0.5039], ["Si", 0.3333, 0.3333, 0.5039], ["Si", 0.5, 0.6667, 0.5039], ["Si", 0.5, 0.1667, 0.5039], ["Si", 0.6667, 0.5, 0.5039], ["Si", 0.8333, 0.8333, 0.5039], ["Si", 0.6667, 1.0, 0.5039], ["Si", 0.8333, 0.3333, 0.5039], ["Si", 0.0, 0.6667, 0.5039], ["Si", 0.0, 0.1667, 0.5039], ["C", 0.1667, 0.6667, 0.4897], ["C", 0.3333, 0.0, 0.4897], ["C", 0.1667, 0.1667, 0.4897], ["C", 0.3333, 0.5, 0.4897], ["C", 0.5, 0.8333, 0.4897], ["C", 0.5, 0.3333, 0.4897], ["C", 0.6667, 0.6667, 0.4897], ["C", 0.8333, 0.0, 0.4897], ["C", 0.6667, 0.1667, 0.4897], ["C", 0.8333, 0.5, 0.4897], ["C", 0.0, 0.8333, 0.4897], ["C", 0.0, 0.3333, 0.4897], ["Si", 0.1667, 0.6667, 0.4471], ["Si", 0.3333, 0.0, 0.4471], ["Si", 0.1667, 0.1667, 0.4471], ["Si", 0.3333, 0.5, 0.4471], ["Si", 0.5, 0.8333, 0.4471], ["Si", 0.5, 0.3333, 0.4471], ["Si", 0.6667, 0.6667, 0.4471], ["Si", 0.8333, 0.0, 0.4471], ["Si", 0.6667, 0.1667, 0.4471], ["Si", 0.8333, 0.5, 0.4471], ["Si", 0.0, 0.8333, 0.4471], ["Si", 0.0, 0.3333, 0.4471], ["C", 1.0, 0.5, 0.4331], ["C", 0.1667, 0.8333, 0.4331], ["C", 0.0, 0.0, 0.4331], ["C", 0.1667, 0.3333, 0.4331], ["C", 0.3333, 0.6667, 0.4331], ["C", 0.3333, 0.1667, 0.4331], ["C", 0.5, 0.5, 0.4331], ["C", 0.6667, 0.8333, 0.4331], ["C", 0.5, 1.0, 0.4331], ["C", 0.6667, 0.3333, 0.4331], ["C", 0.8333, 0.6667, 0.4331], ["C", 0.8333, 0.1667, 0.4331], ["Si", 1.0, 0.5, 0.3904], ["Si", 0.1667, 0.8333, 0.3904], ["Si", 0.0, 0.0, 0.3904], ["Si", 0.1667, 0.3333, 0.3904], ["Si", 0.3333, 0.6667, 0.3904], ["Si", 0.3333, 0.1667, 0.3904], ["Si", 0.5, 0.5, 0.3904], ["Si", 0.6667, 0.8333, 0.3904], ["Si", 0.5, 1.0, 0.3904], ["Si", 0.6667, 0.3333, 0.3904], ["Si", 0.8333, 0.6667, 0.3904], ["Si", 0.8333, 0.1667, 0.3904], ["C", 0.1667, 0.6667, 0.3762], ["C", 0.3333, 0.0, 0.3762], ["C", 0.1667, 0.1667, 0.3762], ["C", 0.3333, 0.5, 0.3762], ["C", 0.5, 0.8333, 0.3762], ["C", 0.5, 0.3333, 0.3762], ["C", 0.6667, 0.6667, 0.3762], ["C", 0.8333, 0.0, 0.3762], ["C", 0.6667, 0.1667, 0.3762], ["C", 0.8333, 0.5, 0.3762], ["C", 0.0, 0.8333, 0.3762], ["C", 0.0, 0.3333, 0.3762], ["H", 0.1667, 0.6667, 0.3521], ["H", 0.3333, 0.0, 0.3521], ["H", 0.1667, 0.1667, 0.3521], ["H", 0.3333, 0.5, 0.3521], ["H", 0.5, 0.8333, 0.3521], ["H", 0.5, 0.3333, 0.3521], ["H", 0.6667, 0.6667, 0.3521], ["H", 0.8333, 0.0, 0.3521], ["H", 0.6667, 0.1667, 0.3521], ["H", 0.8333, 0.5, 0.3521], ["H", 0.0, 0.8333, 0.3521], ["H", 0.0, 0.3333, 0.3521], ["Si", 0.0033, 0.4977, 0.9993], ["Si", 0.1609, 0.8264, 0.9999], ["Si", 0.9989, 0.9967, 0.9998], ["Si", 0.1667, 0.3323, 0.9983], ["Si", 0.3314, 0.6694, 0.0001], ["Si", 0.3286, 0.1588, 0.999], ["Si", 0.4979, 0.5002, 0.9984], ["Si", 0.662, 0.838, 0.0004], ["Si", 0.5019, 0.0053, 0.9998], ["Si", 0.6707, 0.3391, 0.9987], ["Si", 0.8288, 0.6692, 0.9993], ["Si", 0.8347, 0.1654, 0.9996], ["C", 0.1646, 0.6641, 0.0146], ["C", 0.3302, 0.9958, 0.0137], ["C", 0.1659, 0.166, 0.0133], ["C", 0.332, 0.5002, 0.0129], ["C", 0.4965, 0.836, 0.0146], ["C", 0.498, 0.3316, 0.0122], ["C", 0.6624, 0.6674, 0.0135], ["C", 0.8335, 0.9996, 0.0141], ["C", 0.6695, 0.1707, 0.0136], ["C", 0.8365, 0.504, 0.013], ["C", 0.9974, 0.8315, 0.0142], ["C", 0.001, 0.3315, 0.0136], ["Si", 0.1662, 0.6662, 0.0569], ["Si", 0.3327, 0.9992, 0.0564], ["Si", 0.1666, 0.1668, 0.0563], ["Si", 0.3331, 0.4999, 0.0562], ["Si", 0.4992, 0.8338, 0.0568], ["Si", 0.4996, 0.333, 0.0558], ["Si", 0.6657, 0.6666, 0.0564], ["Si", 0.8335, 0.0, 0.0566], ["Si", 0.6673, 0.1676, 0.0563], ["Si", 0.8342, 0.5009, 0.0561], ["Si", 0.9994, 0.8328, 0.0567], ["Si", 0.0004, 0.333, 0.0564], ["C", 0.1667, 0.5, 0.0708], ["C", 0.3333, 0.8333, 0.0708], ["C", 0.1667, 1.0, 0.0708], ["C", 0.3333, 0.3333, 0.0708], ["C", 0.5, 0.6667, 0.0708], ["C", 0.5, 0.1667, 0.0708], ["C", 0.6667, 0.5, 0.0708], ["C", 0.8333, 0.8333, 0.0708], ["C", 0.6667, 1.0, 0.0708], ["C", 0.8333, 0.3333, 0.0708], ["C", 0.0, 0.6667, 0.0708], ["C", 0.0, 0.1667, 0.0708], ["Si", 0.1667, 0.5, 0.1134], ["Si", 0.3333, 0.8333, 0.1134], ["Si", 0.1667, 1.0, 0.1134], ["Si", 0.3333, 0.3333, 0.1134], ["Si", 0.5, 0.6667, 0.1134], ["Si", 0.5, 0.1667, 0.1134], ["Si", 0.6667, 0.5, 0.1134], ["Si", 0.8333, 0.8333, 0.1134], ["Si", 0.6667, 1.0, 0.1134], ["Si", 0.8333, 0.3333, 0.1134], ["Si", 0.0, 0.6667, 0.1134], ["Si", 0.0, 0.1667, 0.1134], ["C", 0.1667, 0.6667, 0.1276], ["C", 0.3333, 0.0, 0.1276], ["C", 0.1667, 0.1667, 0.1276], ["C", 0.3333, 0.5, 0.1276], ["C", 0.5, 0.8333, 0.1276], ["C", 0.5, 0.3333, 0.1276], ["C", 0.6667, 0.6667, 0.1276], ["C", 0.8333, 0.0, 0.1276], ["C", 0.6667, 0.1667, 0.1276], ["C", 0.8333, 0.5, 0.1276], ["C", 0.0, 0.8333, 0.1276], ["C", 0.0, 0.3333, 0.1276], ["Si", 0.1667, 0.6667, 0.1702], ["Si", 0.3333, 0.0, 0.1702], ["Si", 0.1667, 0.1667, 0.1702], ["Si", 0.3333, 0.5, 0.1702], ["Si", 0.5, 0.8333, 0.1702], ["Si", 0.5, 0.3333, 0.1702], ["Si", 0.6667, 0.6667, 0.1702], ["Si", 0.8333, 0.0, 0.1702], ["Si", 0.6667, 0.1667, 0.1702], ["Si", 0.8333, 0.5, 0.1702], ["Si", 0.0, 0.8333, 0.1702], ["Si", 0.0, 0.3333, 0.1702], ["C", 1.0, 0.5, 0.1842], ["C", 0.1667, 0.8333, 0.1842], ["C", 0.0, 0.0, 0.1842], ["C", 0.1667, 0.3333, 0.1842], ["C", 0.3333, 0.6667, 0.1842], ["C", 0.3333, 0.1667, 0.1842], ["C", 0.5, 0.5, 0.1842], ["C", 0.6667, 0.8333, 0.1842], ["C", 0.5, 1.0, 0.1842], ["C", 0.6667, 0.3333, 0.1842], ["C", 0.8333, 0.6667, 0.1842], ["C", 0.8333, 0.1667, 0.1842], ["Si", 1.0, 0.5, 0.2269], ["Si", 0.1667, 0.8333, 0.2269], ["Si", 0.0, 0.0, 0.2269], ["Si", 0.1667, 0.3333, 0.2269], ["Si", 0.3333, 0.6667, 0.2269], ["Si", 0.3333, 0.1667, 0.2269], ["Si", 0.5, 0.5, 0.2269], ["Si", 0.6667, 0.8333, 0.2269], ["Si", 0.5, 1.0, 0.2269], ["Si", 0.6667, 0.3333, 0.2269], ["Si", 0.8333, 0.6667, 0.2269], ["Si", 0.8333, 0.1667, 0.2269], ["C", 0.1667, 0.6667, 0.2411], ["C", 0.3333, 0.0, 0.2411], ["C", 0.1667, 0.1667, 0.2411], ["C", 0.3333, 0.5, 0.2411], ["C", 0.5, 0.8333, 0.2411], ["C", 0.5, 0.3333, 0.2411], ["C", 0.6667, 0.6667, 0.2411], ["C", 0.8333, 0.0, 0.2411], ["C", 0.6667, 0.1667, 0.2411], ["C", 0.8333, 0.5, 0.2411], ["C", 0.0, 0.8333, 0.2411], ["C", 0.0, 0.3333, 0.2411], ["H", 0.1667, 0.6667, 0.2652], ["H", 0.3333, 0.0, 0.2652], ["H", 0.1667, 0.1667, 0.2652], ["H", 0.3333, 0.5, 0.2652], ["H", 0.5, 0.8333, 0.2652], ["H", 0.5, 0.3333, 0.2652], ["H", 0.6667, 0.6667, 0.2652], ["H", 0.8333, 0.0, 0.2652], ["H", 0.6667, 0.1667, 0.2652], ["H", 0.8333, 0.5, 0.2652], ["H", 0.0, 0.8333, 0.2652], ["H", 0.0, 0.3333, 0.2652], ["O", 0.0033, 0.9902, 0.9628], ["O", 0.9517, 0.7004, 0.8425], ["Ho", 0.859, 0.8035, 0.8692], ["O", 0.7003, 0.0315, 0.71], ["O", 0.1916, 0.1805, 0.7962], ["O", 0.4465, 0.6979, 0.9122], ["Sc", 0.7601, 0.9771, 0.751], ["O", 0.9979, 0.7863, 0.9043], ["Sc", 0.4278, 0.8577, 0.9328], ["O", 0.8253, 0.8611, 0.7148], ["O", 0.1732, 0.3443, 0.6563], ["O", 0.6024, 0.8112, 0.8449], ["O", 0.892, 0.2068, 0.9018], ["Sc", 0.1548, 0.7227, 0.7498], ["O", 0.2943, 0.9073, 0.9066], ["O", 0.8269, 0.6605, 0.6548], ["O", 0.5057, 0.0027, 0.6554], ["Sc", 0.6854, 0.6825, 0.6845], ["O", 0.795, 0.3372, 0.711], ["O", 0.783, 0.4229, 0.8986], ["O", 0.3229, 0.6755, 0.9631], ["O", 0.24, 0.0058, 0.8483], ["O", 0.6881, 0.3562, 0.962], ["Sc", 0.6634, 0.1748, 0.6829], ["Ho", 0.4478, 0.0681, 0.8722], ["O", 0.3146, 0.7547, 0.7179], ["O", 0.1716, 0.9601, 0.7445], ["O", 0.5753, 0.0112, 0.9036], ["O", 0.6471, 0.6104, 0.8858], ["O", 0.3748, 0.3786, 0.7458], ["Sc", 0.9484, 0.0945, 0.9316], ["O", 0.9164, 0.9543, 0.7743], ["Sc", 0.1509, 0.9526, 0.9333], ["Ho", 0.1469, 0.7581, 0.871], ["Sc", 0.9762, 0.116, 0.807], ["O", 0.513, 0.0222, 0.9629], ["O", 0.259, 0.4105, 0.8999], ["Sc", 0.8307, 0.5078, 0.6846], ["O", 0.0133, 0.9984, 0.6545], ["Ho", 0.6497, 0.7046, 0.9335], ["Sc", 0.1757, 0.1783, 0.7479], ["O", 0.76, 0.3919, 0.771], ["O", 0.39, 0.5687, 0.7989], ["O", 0.4013, 0.3857, 0.8504], ["Sc", 0.951, 0.8302, 0.7455], ["O", 0.6726, 0.5156, 0.708], ["Ho", 0.3566, 0.3813, 0.6847], ["Sc", 0.4735, 0.8149, 0.8108], ["Ho", 0.9329, 0.377, 0.87], ["O", 0.6711, 0.8317, 0.655], ["Sc", 0.8577, 0.5663, 0.8069], ["O", 0.6821, 0.3384, 0.6545], ["O", 0.1401, 0.5195, 0.7583], ["O", 0.287, 0.6819, 0.8458], ["Ho", 0.1828, 0.209, 0.8644], ["O", 0.815, 0.6729, 0.9622], ["O", 0.6489, 0.8511, 0.9642], ["O", 0.3494, 0.6811, 0.6536], ["O", 0.3473, 0.1915, 0.6544], ["Ho", 0.9419, 0.0913, 0.6879], ["O", 0.4664, 0.2038, 0.7831], ["O", 0.1719, 0.3347, 0.9604], ["O", 0.2786, 0.7832, 0.7874], ["O", 0.8407, 0.1617, 0.9624], ["O", 0.975, 0.6987, 0.7733], ["Ho", 0.4251, 0.3784, 0.8028], ["O", 0.182, 0.8408, 0.6551], ["Ho", 0.2677, 0.0247, 0.6896], ["O", 0.0888, 0.5649, 0.901], ["O", 0.7034, 0.2038, 0.8561], ["Ho", 0.9209, 0.5851, 0.9332], ["Ho", 0.1638, 0.6544, 0.6789], ["O", 0.8057, 0.9133, 0.9069], ["Ho", 0.3504, 0.3107, 0.9316], ["O", 0.5218, 0.5162, 0.653], ["Ho", 0.3941, 0.6174, 0.7492], ["Ho", 0.5808, 0.3288, 0.7389], ["Ho", 0.7314, 0.0137, 0.8716], ["Ho", 0.7012, 0.2058, 0.9322], ["O", 0.9948, 0.1894, 0.7359], ["O", 0.4949, 0.501, 0.9608], ["O", 0.9829, 0.4985, 0.6538], ["Sc", 0.2002, 0.5128, 0.9325], ["O", 0.6521, 0.4343, 0.8249], ["O", 0.1879, 0.1655, 0.7035], ["O", 0.084, 0.315, 0.8367], ["O", 0.019, 0.4933, 0.9621], ["O", 0.8155, 0.1486, 0.7846], ["Ho", 0.428, 0.6015, 0.8688], ["Ho", 0.6701, 0.2255, 0.8078], ["O", 0.5696, 0.8295, 0.7682], ["O", 0.9361, 0.0211, 0.847], ["Ho", 0.5136, 0.8412, 0.6878], ["O", 0.8298, 0.1653, 0.6553], ["O", 0.935, 0.444, 0.8204], ["Sc", 0.6202, 0.422, 0.8715], ["O", 0.4716, 0.2551, 0.8963], ["O", 0.1368, 0.1157, 0.9103], ["O", 0.012, 0.6635, 0.7115], ["O", 0.483, 0.0047, 0.8222], ["Ho", 0.285, 0.9962, 0.7993], ["O", 0.4856, 0.1501, 0.7078], ["Ho", 0.9177, 0.3399, 0.75], ["O", 0.4896, 0.6329, 0.7047], ["O", 0.3115, 0.136, 0.9619], ["O", 0.144, 0.8095, 0.9631], ["Ho", 0.1665, 0.5242, 0.8103]]}, "structure_after_r2scan": {"lattice_angstrom": [[9.228, 5.328, 0.0], [-9.228, 5.328, 0.0], [0.0, 0.0, 44.394]], "sites_fractional": [["Si", 0.995, 0.4965, 0.617], ["Si", 0.1691, 0.8364, 0.6177], ["Si", 0.0042, 0.0003, 0.6185], ["Si", 0.1682, 0.3365, 0.6187], ["Si", 0.3382, 0.668, 0.617], ["Si", 0.3366, 0.1736, 0.6176], ["Si", 0.5059, 0.5038, 0.6166], ["Si", 0.6697, 0.8343, 0.6183], ["Si", 0.5006, 0.9996, 0.6181], ["Si", 0.6681, 0.3334, 0.6177], ["Si", 0.8337, 0.6661, 0.618], ["Si", 0.8336, 0.1658, 0.6188], ["C", 0.1672, 0.6664, 0.6045], ["C", 0.3353, 0.0032, 0.6042], ["C", 0.168, 0.1692, 0.6038], ["C", 0.3358, 0.5009, 0.6034], ["C", 0.5032, 0.8352, 0.6035], ["C", 0.5035, 0.3358, 0.6031], ["C", 0.6706, 0.6702, 0.6031], ["C", 0.8361, 0.0008, 0.6044], ["C", 0.6673, 0.166, 0.604], ["C", 0.8325, 0.5003, 0.603], ["C", 0.0015, 0.8327, 0.604], ["C", 0.9999, 0.3327, 0.6041], ["Si", 0.1664, 0.6664, 0.561], ["Si", 0.3337, 0.0008, 0.561], ["Si", 0.1667, 0.1672, 0.5611], ["Si", 0.3335, 0.4998, 0.5608], ["Si", 0.501, 0.8338, 0.5608], ["Si", 0.5006, 0.3336, 0.5607], ["Si", 0.6676, 0.6675, 0.5606], ["Si", 0.8337, 0.0001, 0.5613], ["Si", 0.6667, 0.1663, 0.561], ["Si", 0.8328, 0.5, 0.5606], ["Si", 1.0, 0.833, 0.561], ["Si", 0.9998, 0.3327, 0.5611], ["C", 0.1667, 0.5, 0.5465], ["C", 0.3333, 0.8333, 0.5465], ["C", 0.1667, 1.0, 0.5465], ["C", 0.3333, 0.3333, 0.5465], ["C", 0.5, 0.6667, 0.5465], ["C", 0.5, 0.1667, 0.5465], ["C", 0.6667, 0.5, 0.5465], ["C", 0.8333, 0.8333, 0.5465], ["C", 0.6667, 1.0, 0.5465], ["C", 0.8333, 0.3333, 0.5465], ["C", 0.0, 0.6667, 0.5465], ["C", 0.0, 0.1667, 0.5465], ["Si", 0.1667, 0.5, 0.5039], ["Si", 0.3333, 0.8333, 0.5039], ["Si", 0.1667, 1.0, 0.5039], ["Si", 0.3333, 0.3333, 0.5039], ["Si", 0.5, 0.6667, 0.5039], ["Si", 0.5, 0.1667, 0.5039], ["Si", 0.6667, 0.5, 0.5039], ["Si", 0.8333, 0.8333, 0.5039], ["Si", 0.6667, 1.0, 0.5039], ["Si", 0.8333, 0.3333, 0.5039], ["Si", 0.0, 0.6667, 0.5039], ["Si", 0.0, 0.1667, 0.5039], ["C", 0.1667, 0.6667, 0.4897], ["C", 0.3333, 0.0, 0.4897], ["C", 0.1667, 0.1667, 0.4897], ["C", 0.3333, 0.5, 0.4897], ["C", 0.5, 0.8333, 0.4897], ["C", 0.5, 0.3333, 0.4897], ["C", 0.6667, 0.6667, 0.4897], ["C", 0.8333, 0.0, 0.4897], ["C", 0.6667, 0.1667, 0.4897], ["C", 0.8333, 0.5, 0.4897], ["C", 0.0, 0.8333, 0.4897], ["C", 0.0, 0.3333, 0.4897], ["Si", 0.1667, 0.6667, 0.4471], ["Si", 0.3333, 0.0, 0.4471], ["Si", 0.1667, 0.1667, 0.4471], ["Si", 0.3333, 0.5, 0.4471], ["Si", 0.5, 0.8333, 0.4471], ["Si", 0.5, 0.3333, 0.4471], ["Si", 0.6667, 0.6667, 0.4471], ["Si", 0.8333, 0.0, 0.4471], ["Si", 0.6667, 0.1667, 0.4471], ["Si", 0.8333, 0.5, 0.4471], ["Si", 0.0, 0.8333, 0.4471], ["Si", 0.0, 0.3333, 0.4471], ["C", 1.0, 0.5, 0.4331], ["C", 0.1667, 0.8333, 0.4331], ["C", 0.0, 0.0, 0.4331], ["C", 0.1667, 0.3333, 0.4331], ["C", 0.3333, 0.6667, 0.4331], ["C", 0.3333, 0.1667, 0.4331], ["C", 0.5, 0.5, 0.4331], ["C", 0.6667, 0.8333, 0.4331], ["C", 0.5, 1.0, 0.4331], ["C", 0.6667, 0.3333, 0.4331], ["C", 0.8333, 0.6667, 0.4331], ["C", 0.8333, 0.1667, 0.4331], ["Si", 1.0, 0.5, 0.3904], ["Si", 0.1667, 0.8333, 0.3904], ["Si", 0.0, 0.0, 0.3904], ["Si", 0.1667, 0.3333, 0.3904], ["Si", 0.3333, 0.6667, 0.3904], ["Si", 0.3333, 0.1667, 0.3904], ["Si", 0.5, 0.5, 0.3904], ["Si", 0.6667, 0.8333, 0.3904], ["Si", 0.5, 1.0, 0.3904], ["Si", 0.6667, 0.3333, 0.3904], ["Si", 0.8333, 0.6667, 0.3904], ["Si", 0.8333, 0.1667, 0.3904], ["C", 0.1667, 0.6667, 0.3762], ["C", 0.3333, 0.0, 0.3762], ["C", 0.1667, 0.1667, 0.3762], ["C", 0.3333, 0.5, 0.3762], ["C", 0.5, 0.8333, 0.3762], ["C", 0.5, 0.3333, 0.3762], ["C", 0.6667, 0.6667, 0.3762], ["C", 0.8333, 0.0, 0.3762], ["C", 0.6667, 0.1667, 0.3762], ["C", 0.8333, 0.5, 0.3762], ["C", 0.0, 0.8333, 0.3762], ["C", 0.0, 0.3333, 0.3762], ["H", 0.1667, 0.6667, 0.3521], ["H", 0.3333, 0.0, 0.3521], ["H", 0.1667, 0.1667, 0.3521], ["H", 0.3333, 0.5, 0.3521], ["H", 0.5, 0.8333, 0.3521], ["H", 0.5, 0.3333, 0.3521], ["H", 0.6667, 0.6667, 0.3521], ["H", 0.8333, 0.0, 0.3521], ["H", 0.6667, 0.1667, 0.3521], ["H", 0.8333, 0.5, 0.3521], ["H", 0.0, 0.8333, 0.3521], ["H", 0.0, 0.3333, 0.3521], ["Si", 0.0019, 0.4974, 0.9994], ["Si", 0.1613, 0.8263, 0.0001], ["Si", 0.9974, 0.9953, 1.0], ["Si", 0.1656, 0.3317, 0.9986], ["Si", 0.3298, 0.6672, 0.0004], ["Si", 0.327, 0.1573, 0.9989], ["Si", 0.4958, 0.4972, 0.9985], ["Si", 0.6617, 0.8358, 0.0004], ["Si", 0.5, 0.0025, 0.9998], ["Si", 0.6697, 0.3367, 0.9984], ["Si", 0.8275, 0.6673, 0.999], ["Si", 0.8331, 0.1639, 0.9996], ["C", 0.1637, 0.6633, 0.0147], ["C", 0.33, 0.9954, 0.0137], ["C", 0.1646, 0.1649, 0.0132], ["C", 0.3313, 0.499, 0.0131], ["C", 0.4961, 0.8342, 0.0144], ["C", 0.4972, 0.3297, 0.012], ["C", 0.6612, 0.6654, 0.0133], ["C", 0.8324, 0.9985, 0.0141], ["C", 0.6678, 0.1685, 0.0134], ["C", 0.8348, 0.5024, 0.0129], ["C", 0.9965, 0.8301, 0.014], ["C", 0.9994, 0.3306, 0.0134], ["Si", 0.1659, 0.666, 0.0569], ["Si", 0.3327, 0.999, 0.0564], ["Si", 0.1663, 0.1666, 0.0562], ["Si", 0.333, 0.4997, 0.0562], ["Si", 0.499, 0.8335, 0.0567], ["Si", 0.4994, 0.3325, 0.0558], ["Si", 0.6655, 0.6662, 0.0563], ["Si", 0.8333, 0.9998, 0.0566], ["Si", 0.667, 0.1672, 0.0563], ["Si", 0.834, 0.5007, 0.0561], ["Si", 0.9991, 0.8324, 0.0565], ["Si", 0.0, 0.3328, 0.0563], ["C", 0.1667, 0.5, 0.0708], ["C", 0.3333, 0.8333, 0.0708], ["C", 0.1667, 1.0, 0.0708], ["C", 0.3333, 0.3333, 0.0708], ["C", 0.5, 0.6667, 0.0708], ["C", 0.5, 0.1667, 0.0708], ["C", 0.6667, 0.5, 0.0708], ["C", 0.8333, 0.8333, 0.0708], ["C", 0.6667, 1.0, 0.0708], ["C", 0.8333, 0.3333, 0.0708], ["C", 0.0, 0.6667, 0.0708], ["C", 0.0, 0.1667, 0.0708], ["Si", 0.1667, 0.5, 0.1134], ["Si", 0.3333, 0.8333, 0.1134], ["Si", 0.1667, 1.0, 0.1134], ["Si", 0.3333, 0.3333, 0.1134], ["Si", 0.5, 0.6667, 0.1134], ["Si", 0.5, 0.1667, 0.1134], ["Si", 0.6667, 0.5, 0.1134], ["Si", 0.8333, 0.8333, 0.1134], ["Si", 0.6667, 1.0, 0.1134], ["Si", 0.8333, 0.3333, 0.1134], ["Si", 0.0, 0.6667, 0.1134], ["Si", 0.0, 0.1667, 0.1134], ["C", 0.1667, 0.6667, 0.1276], ["C", 0.3333, 0.0, 0.1276], ["C", 0.1667, 0.1667, 0.1276], ["C", 0.3333, 0.5, 0.1276], ["C", 0.5, 0.8333, 0.1276], ["C", 0.5, 0.3333, 0.1276], ["C", 0.6667, 0.6667, 0.1276], ["C", 0.8333, 0.0, 0.1276], ["C", 0.6667, 0.1667, 0.1276], ["C", 0.8333, 0.5, 0.1276], ["C", 0.0, 0.8333, 0.1276], ["C", 0.0, 0.3333, 0.1276], ["Si", 0.1667, 0.6667, 0.1702], ["Si", 0.3333, 0.0, 0.1702], ["Si", 0.1667, 0.1667, 0.1702], ["Si", 0.3333, 0.5, 0.1702], ["Si", 0.5, 0.8333, 0.1702], ["Si", 0.5, 0.3333, 0.1702], ["Si", 0.6667, 0.6667, 0.1702], ["Si", 0.8333, 0.0, 0.1702], ["Si", 0.6667, 0.1667, 0.1702], ["Si", 0.8333, 0.5, 0.1702], ["Si", 0.0, 0.8333, 0.1702], ["Si", 0.0, 0.3333, 0.1702], ["C", 1.0, 0.5, 0.1842], ["C", 0.1667, 0.8333, 0.1842], ["C", 0.0, 0.0, 0.1842], ["C", 0.1667, 0.3333, 0.1842], ["C", 0.3333, 0.6667, 0.1842], ["C", 0.3333, 0.1667, 0.1842], ["C", 0.5, 0.5, 0.1842], ["C", 0.6667, 0.8333, 0.1842], ["C", 0.5, 1.0, 0.1842], ["C", 0.6667, 0.3333, 0.1842], ["C", 0.8333, 0.6667, 0.1842], ["C", 0.8333, 0.1667, 0.1842], ["Si", 1.0, 0.5, 0.2269], ["Si", 0.1667, 0.8333, 0.2269], ["Si", 0.0, 0.0, 0.2269], ["Si", 0.1667, 0.3333, 0.2269], ["Si", 0.3333, 0.6667, 0.2269], ["Si", 0.3333, 0.1667, 0.2269], ["Si", 0.5, 0.5, 0.2269], ["Si", 0.6667, 0.8333, 0.2269], ["Si", 0.5, 1.0, 0.2269], ["Si", 0.6667, 0.3333, 0.2269], ["Si", 0.8333, 0.6667, 0.2269], ["Si", 0.8333, 0.1667, 0.2269], ["C", 0.1667, 0.6667, 0.2411], ["C", 0.3333, 0.0, 0.2411], ["C", 0.1667, 0.1667, 0.2411], ["C", 0.3333, 0.5, 0.2411], ["C", 0.5, 0.8333, 0.2411], ["C", 0.5, 0.3333, 0.2411], ["C", 0.6667, 0.6667, 0.2411], ["C", 0.8333, 0.0, 0.2411], ["C", 0.6667, 0.1667, 0.2411], ["C", 0.8333, 0.5, 0.2411], ["C", 0.0, 0.8333, 0.2411], ["C", 0.0, 0.3333, 0.2411], ["H", 0.1667, 0.6667, 0.2652], ["H", 0.3333, 0.0, 0.2652], ["H", 0.1667, 0.1667, 0.2652], ["H", 0.3333, 0.5, 0.2652], ["H", 0.5, 0.8333, 0.2652], ["H", 0.5, 0.3333, 0.2652], ["H", 0.6667, 0.6667, 0.2652], ["H", 0.8333, 0.0, 0.2652], ["H", 0.6667, 0.1667, 0.2652], ["H", 0.8333, 0.5, 0.2652], ["H", 0.0, 0.8333, 0.2652], ["H", 0.0, 0.3333, 0.2652], ["O", 0.9978, 0.9859, 0.9629], ["O", 0.9302, 0.6805, 0.8438], ["Ho", 0.8441, 0.7913, 0.8696], ["O", 0.6884, 0.0199, 0.7106], ["O", 0.1798, 0.1706, 0.7966], ["O", 0.4323, 0.686, 0.9125], ["Sc", 0.7493, 0.9636, 0.7514], ["O", 0.9844, 0.7757, 0.9044], ["Sc", 0.4133, 0.8498, 0.9327], ["O", 0.8194, 0.8529, 0.7154], ["O", 0.1747, 0.3478, 0.6558], ["O", 0.5883, 0.7992, 0.8458], ["O", 0.8781, 0.1942, 0.9013], ["Sc", 0.1412, 0.699, 0.7496], ["O", 0.2815, 0.8969, 0.9057], ["O", 0.8239, 0.6549, 0.6553], ["O", 0.5007, 0.9945, 0.6557], ["Sc", 0.6795, 0.6736, 0.6845], ["O", 0.782, 0.3251, 0.7118], ["O", 0.7673, 0.4073, 0.8988], ["O", 0.32, 0.6709, 0.9634], ["O", 0.2282, 0.9806, 0.8471], ["O", 0.6895, 0.3513, 0.9616], ["Sc", 0.6534, 0.1648, 0.6827], ["Ho", 0.4349, 0.0557, 0.8718], ["O", 0.3041, 0.7366, 0.7183], ["O", 0.1595, 0.9596, 0.7448], ["O", 0.5627, 0.9999, 0.9033], ["O", 0.6332, 0.5981, 0.8863], ["O", 0.3703, 0.3702, 0.7473], ["Sc", 0.9319, 0.0787, 0.9314], ["O", 0.8988, 0.9353, 0.776], ["Sc", 0.1393, 0.9438, 0.9332], ["Ho", 0.1316, 0.7476, 0.8706], ["Sc", 0.9637, 0.1005, 0.8073], ["O", 0.5087, 0.0154, 0.9626], ["O", 0.2456, 0.401, 0.8994], ["Sc", 0.8243, 0.4976, 0.6846], ["O", 0.0121, 0.9969, 0.6551], ["Ho", 0.6378, 0.6944, 0.9339], ["Sc", 0.1676, 0.1689, 0.7478], ["O", 0.7493, 0.3791, 0.7712], ["O", 0.3764, 0.5546, 0.7991], ["O", 0.387, 0.376, 0.8503], ["Sc", 0.9434, 0.8205, 0.7464], ["O", 0.6686, 0.5089, 0.7088], ["Ho", 0.3492, 0.3779, 0.6836], ["Sc", 0.461, 0.7995, 0.8105], ["Ho", 0.9174, 0.3657, 0.87], ["O", 0.6686, 0.8289, 0.6559], ["Sc", 0.8438, 0.5521, 0.807], ["O", 0.6771, 0.3316, 0.6548], ["O", 0.1252, 0.5004, 0.7592], ["O", 0.2717, 0.6667, 0.8462], ["Ho", 0.1697, 0.2091, 0.8657], ["O", 0.8111, 0.6678, 0.9618], ["O", 0.6522, 0.8476, 0.9641], ["O", 0.3451, 0.6768, 0.654], ["O", 0.3433, 0.1914, 0.6546], ["Ho", 0.9258, 0.0747, 0.6884], ["O", 0.4552, 0.1904, 0.7835], ["O", 0.1727, 0.3363, 0.9607], ["O", 0.2678, 0.7675, 0.7872], ["O", 0.8359, 0.1587, 0.9622], ["O", 0.9688, 0.6886, 0.7742], ["Ho", 0.4096, 0.3625, 0.8026], ["O", 0.1784, 0.841, 0.6554], ["Ho", 0.2565, 0.0255, 0.6883], ["O", 0.0726, 0.5536, 0.9008], ["O", 0.6905, 0.1918, 0.8558], ["Ho", 0.9047, 0.5693, 0.9327], ["Ho", 0.1585, 0.6549, 0.6779], ["O", 0.7903, 0.9007, 0.9066], ["Ho", 0.339, 0.3038, 0.9319], ["O", 0.5182, 0.512, 0.6533], ["Ho", 0.3834, 0.6046, 0.7493], ["Ho", 0.5723, 0.32, 0.7387], ["Ho", 0.7189, 0.0033, 0.8713], ["Ho", 0.6917, 0.1936, 0.9323], ["O", 0.9785, 0.1704, 0.7371], ["O", 0.4895, 0.4931, 0.9607], ["O", 0.9799, 0.4934, 0.6542], ["Sc", 0.192, 0.5083, 0.9327], ["O", 0.6362, 0.4163, 0.825], ["O", 0.1786, 0.1652, 0.7033], ["O", 0.0686, 0.3036, 0.8372], ["O", 0.0157, 0.4942, 0.9621], ["O", 0.8016, 0.1356, 0.7851], ["Ho", 0.4155, 0.5912, 0.869], ["Ho", 0.6569, 0.2128, 0.8077], ["O", 0.558, 0.8123, 0.7683], ["O", 0.9228, 0.0095, 0.8478], ["Ho", 0.5039, 0.8294, 0.6878], ["O", 0.826, 0.1594, 0.6561], ["O", 0.9241, 0.4339, 0.8209], ["Sc", 0.6058, 0.4093, 0.8713], ["O", 0.4534, 0.2416, 0.8955], ["O", 0.125, 0.1093, 0.9108], ["O", 0.0048, 0.65, 0.712], ["O", 0.4725, 0.9917, 0.8216], ["Ho", 0.2766, 0.9807, 0.7988], ["O", 0.4735, 0.1435, 0.7075], ["Ho", 0.9032, 0.3229, 0.7502], ["O", 0.4844, 0.6246, 0.7054], ["O", 0.3073, 0.1344, 0.9618], ["O", 0.1502, 0.8128, 0.9632], ["Ho", 0.1543, 0.51, 0.8108]]}, "definitions": "The barrier for holes is the channel's valence edge less the insulator's, and that for electrons is the insulator's conduction edge less the channel's. By our own rule, the glass's valence edge passes over one filled level for every 20 anions, which in oxides usually puts it 0.2 to 0.7 eV under the highest, and with nitrogen can put it further. Its conduction edge passes over up to as many empty levels that are spread over fewer than ten atoms.", "run_times": ["r²SCAN and HSE06 on the channel's crystal in our DFT code (8 atoms): 8 s on 16 vCPUs (Intel Xeon).", "melt, quench and vibrations of the glass with PET-MAD, 6 runs (100 atoms): 1,710 to 2,036 s each on 4 vCPUs (AMD EPYC).", "r²SCAN relaxation of the glass in our DFT code, 6 runs (100 atoms): 147 to 915 s each on 16 vCPUs (AMD EPYC, Intel Xeon).", "levels of the glass in our DFT code, once with HSE06 and twice with dielectric-dependent PBE0, 6 runs (100 atoms): 235 to 449 s each on 16 vCPUs (AMD EPYC, Intel Xeon).", "melt and quench of the insulator on the channel with PET-MAD, 10 runs (275 atoms): 634 to 1,998 s each on 16 vCPUs (AMD EPYC, Intel Xeon).", "r²SCAN relaxation of the stack in our DFT code, 10 runs (371 atoms): 213 to 858 s each on 16 vCPUs (AMD EPYC, Intel Xeon)."]}